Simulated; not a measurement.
{"material": "amorphous As₂₉S₇₁", "family": "selector and phase-change alloys", "design": {"base": "S", "second": "As", "second_percent": 29, "third": null, "third_percent": 0, "fourth": null, "fourth_percent": 0}, "nominal_atomic_percent": {"As": 29.0, "S": 71.0}, "method": "One cell of this glass, which learned potentials quenched from the melt and DFT then relaxed. One cell's values scatter about the glass's. The melts were cooled under a load, which was chosen to bring six trial glasses near their measured densities. So fast a quench leaves more disorder than a real glass has, and the composition may really crystallise or unmix. VASP then calculated the cells in r²SCAN+rVV10 at one k-point, without spin. A cell counts as relaxed if no force is over 0.15 eV/Å. A learned potential proposes how the ions follow a strain or a field, and directions in which it slides are pinned. That can leave one cell's modulus a fifth too high. The moduli are Voigt's averages, an upper bound. Neighbours are counted within 0.4 Å of the sum of their covalent radii but not across four-membered rings, and their means are over the atoms. The mean bond length averages each kind of bond's median. The formation energy is from the elements' crystals and molecules, whose runs had their own cutoff and k-meshes, with no correction. The electrons' responses are plain r²SCAN's. The spectrum is of independent electrons on a finer mesh, with the empty bands raised by HSE06's shift. Tauc's line is fitted where α is 100,000 to 400,000 per cm. The index is at 1550 nm, from that spectrum alone. The index leaves out the defects' absorption, below the Tauc gap or under 0.25 eV in r²SCAN. A nearly gapless cell's index can be a fifth from the others'.", "check_against_measurements": {"summary": "Against measurements on chalcogenide films and glasses, this method's mean error, and its root-mean-square error in a change, were: density 3% low and 4% (32 cases, and 1 with no value); Young's modulus 14% low and 20% (32 cases); index 7% high and 11% (18 cases); dielectric constant κ 4% high and 24% (8 cases, and 2 with no value); Tauc gap 22% low and 29% (27 cases). Over amorphous materials of all sorts, they were 1% high and 2% for 50 bond lengths, and 1% high and 13% for 53 coordination numbers. Between like materials the Tauc gap did no better than predicting no change. There were too few cases to judge dielectric constant κ. No formation energy or thermal conductivity was compared.", "properties": {"density": {"bar": "met", "least_change_taken_as_resolved": "10%"}, "Young's modulus": {"bar": "missed, with an error in a change of 20%, against a bar of 13% and 44% for predicting no change", "least_change_taken_as_resolved": "22%"}, "refractive index": {"bar": "missed, with an error in a change of 11%, against a bar of 3.5% and 22% for predicting no change", "least_change_taken_as_resolved": "13%"}, "mean bond length": {"bar": "missed, with an error in a change of 2.7% among films, against a bar of 2% and 22% for predicting no change", "least_change_taken_as_resolved": "4%"}, "mean coordination number": {"bar": "missed, with an error in a change of 13% (15% among films), against a bar of 10% and 69% for predicting no change", "least_change_taken_as_resolved": "17%"}}, "failed": {"Tauc gap, between like materials": "an error in a change of 29%, against a bar of 9% and 24% for predicting no change"}}, "atoms_in_the_cell": {"As": 30, "S": 73}, "density_g_per_cm3": 2.781, "youngs_modulus_gpa": 10.522, "mean_coordination": 2.291, "mean_bond_length_angstrom": 2.231, "formation_energy_ev_per_atom": -0.013, "static_dielectric_constant": 6.955, "refractive_index": 2.329, "tauc_gap_ev": 2.089, "bulk_modulus_gpa": 10.087, "shear_modulus_gpa": 3.967, "electronic_dielectric_constant": 5.437, "hse06_gap_between_levels_at_gamma_ev": 2.379, "failures": [], "structure_from_the_learned_potential": {"cubic_cell_side_angstrom": 13.9, "positions_angstrom": {"As": [[12.053, 13.045, 3.39], [6.598, 12.456, 5.776], [8.684, 9.742, 3.813], [3.005, 9.593, 2.422], [4.692, 8.227, 13.459], [10.845, 7.297, 12.727], [0.909, 9.733, 10.403], [8.454, 11.162, 8.033], [11.556, 0.459, 11.14], [12.131, 2.699, 5.506], [2.863, 4.188, 2.487], [4.296, 11.772, 11.869], [0.706, 4.58, 10.092], [6.955, 3.663, 8.935], [0.774, 4.512, 13.588], [2.041, 13.697, 7.611], [13.086, 12.283, 8.954], [7.351, 3.339, 12.079], [4.653, 1.262, 5.817], [11.181, 6.807, 8.579], [9.649, 12.942, 13.214], [6.632, 1.369, 1.568], [3.797, 0.082, 0.723], [10.389, 6.057, 5.713], [0.205, 10.939, 1.32], [10.427, 4.191, 0.567], [9.092, 7.202, 1.886], [5.928, 9.191, 6.759], [1.894, 11.233, 5.599], [7.352, 10.609, 12.298]], "S": [[0.159, 8.287, 12.03], [7.295, 8.38, 2.65], [10.662, 2.06, 7.112], [11.595, 2.87, 8.738], [1.945, 13.464, 5.349], [3.67, 7.783, 3.666], [4.465, 6.015, 0.105], [2.459, 11.447, 7.801], [8.726, 3.867, 10.355], [1.218, 5.772, 2.666], [5.14, 0.036, 2.608], [6.392, 5.521, 0.539], [12.357, 4.914, 5.889], [8.403, 11.355, 2.093], [13.346, 1.808, 8.63], [2.335, 4.107, 8.597], [7.436, 5.544, 12.683], [4.632, 11.924, 0.2], [1.402, 5.614, 7.492], [12.38, 8.983, 13.001], [0.806, 9.395, 2.867], [0.151, 2.347, 6.74], [7.458, 4.328, 3.488], [12.656, 12.415, 6.694], [4.676, 6.284, 7.249], [9.462, 11.156, 11.834], [8.848, 12.309, 6.081], [6.308, 11.955, 7.966], [5.845, 10.462, 4.847], [10.474, 8.388, 3.22], [5.586, 3.151, 10.679], [3.646, 3.339, 5.598], [11.88, 12.957, 12.921], [2.145, 4.309, 11.793], [3.752, 8.147, 11.325], [2.659, 8.731, 0.326], [12.033, 2.563, 0.412], [1.518, 13.229, 10.846], [12.896, 10.05, 9.279], [9.401, 0.786, 11.725], [7.12, 9.325, 10.372], [13.136, 3.048, 12.677], [9.188, 3.177, 3.79], [6.074, 7.007, 5.974], [9.405, 5.675, 7.754], [1.217, 12.721, 2.433], [8.453, 7.803, 10.499], [9.299, 8.451, 13.883], [2.021, 6.746, 4.278], [4.404, 6.353, 10.546], [11.769, 6.01, 0.54], [8.133, 9.091, 7.129], [0.892, 11.589, 11.885], [10.252, 8.573, 9.82], [5.201, 1.672, 13.733], [11.003, 12.964, 9.417], [4.099, 0.738, 7.936], [5.752, 6.633, 9.074], [6.046, 2.88, 3.235], [3.358, 13.841, 11.618], [0.875, 6.746, 9.163], [6.843, 1.92, 6.265], [10.384, 0.222, 2.25], [13.697, 0.279, 2.281], [1.794, 2.922, 0.946], [7.349, 1.534, 8.206], [11.47, 7.861, 6.59], [13.535, 10.842, 5.761], [12.007, 11.211, 2.058], [10.627, 4.261, 2.86], [8.716, 13.174, 2.983], [6.384, 12.375, 11.235], [2.224, 2.821, 4.207]]}}, "structure_relaxed_by_dft": {"cubic_cell_side_angstrom": 13.992, "positions_angstrom": {"As": [[12.196, 13.247, 3.295], [6.573, 12.448, 5.845], [8.722, 9.813, 3.832], [2.901, 9.652, 2.362], [4.559, 8.213, 13.5], [10.978, 7.347, 12.813], [0.873, 9.793, 10.428], [8.351, 11.107, 8.139], [11.656, 0.497, 11.122], [12.128, 2.919, 5.481], [2.99, 4.381, 2.74], [4.344, 11.834, 11.793], [0.946, 4.574, 10.27], [7.06, 3.662, 9.023], [1.046, 4.398, 13.752], [2.088, 13.877, 7.617], [13.095, 12.336, 8.94], [7.447, 3.353, 12.207], [4.735, 1.326, 5.852], [11.301, 7.138, 8.621], [9.698, 13.131, 13.235], [6.694, 1.168, 1.521], [3.854, 13.932, 0.634], [10.365, 6.218, 5.824], [0.144, 11.021, 1.279], [10.702, 4.212, 0.579], [9.145, 7.342, 1.807], [5.826, 9.173, 6.722], [1.898, 11.4, 5.574], [7.416, 10.747, 12.386]], "S": [[0.149, 8.314, 12.026], [7.347, 8.555, 2.539], [10.655, 2.317, 7.093], [11.71, 2.987, 8.733], [1.874, 13.641, 5.347], [3.575, 7.943, 3.747], [4.52, 6.004, 0.092], [2.376, 11.614, 7.801], [8.806, 3.958, 10.484], [1.226, 5.831, 2.744], [5.174, 13.838, 2.538], [6.47, 5.66, 0.594], [12.406, 5.141, 5.871], [8.498, 11.54, 2.228], [13.352, 1.823, 8.519], [2.39, 3.788, 8.696], [7.537, 5.558, 12.847], [4.56, 11.828, 0.058], [1.3, 5.264, 7.67], [12.503, 9.04, 13.031], [0.712, 9.466, 2.842], [0.075, 2.428, 6.664], [7.339, 4.234, 3.425], [12.701, 12.451, 6.671], [4.501, 6.38, 7.388], [9.512, 11.333, 11.859], [8.805, 12.272, 6.199], [6.215, 11.908, 8.028], [5.909, 10.468, 4.813], [10.516, 8.451, 3.203], [5.698, 3.149, 10.786], [3.693, 3.408, 5.821], [11.935, 13.177, 12.981], [2.365, 4.086, 11.941], [3.624, 7.972, 11.401], [2.523, 8.626, 0.355], [12.465, 2.815, 0.943], [1.514, 13.225, 10.786], [12.921, 10.1, 9.311], [9.51, 0.874, 11.717], [7.096, 9.436, 10.485], [13.474, 2.809, 13.167], [9.166, 3.236, 3.749], [5.897, 6.952, 6.036], [9.568, 5.857, 7.973], [1.201, 12.744, 2.466], [8.407, 7.891, 10.583], [9.431, 8.595, 13.906], [1.925, 6.907, 4.347], [4.65, 6.264, 10.739], [11.865, 6.147, 0.618], [8.002, 9.033, 7.223], [0.814, 11.636, 11.886], [10.237, 8.69, 10.016], [5.36, 1.378, 13.674], [11.036, 13.06, 9.431], [4.222, 0.669, 7.942], [5.756, 6.673, 9.145], [6.039, 2.692, 3.181], [3.337, 13.87, 11.593], [1.468, 6.646, 9.24], [6.95, 1.909, 6.333], [10.453, 0.328, 2.277], [13.902, 0.294, 2.179], [2.224, 3.009, 1.106], [7.406, 1.519, 8.277], [11.382, 8.108, 6.536], [13.617, 10.915, 5.748], [12.037, 11.404, 1.928], [10.512, 4.451, 2.884], [8.891, 13.321, 3.183], [6.456, 12.522, 11.328], [2.297, 2.972, 4.388]]}}, "run_times": ["melt and quench on a learned NEP in LAMMPS, and an anneal on PET-MAD-S 1.6, 6 runs (97 to 103 atoms): 1,153 to 1,318 s each on 4 vCPUs (AMD EPYC).", "r²SCAN+rVV10 relaxation in VASP, 6 runs (97 to 103 atoms): 674 to 6,137 s each on 16 vCPUs (AMD EPYC, Intel Xeon).", "r²SCAN response to a field in VASP, 3 runs (97 to 103 atoms): 1,452 to 2,047 s each on 16 vCPUs (AMD EPYC).", "r²SCAN+rVV10 force constants in VASP, 2 runs (97 to 103 atoms): 491 to 764 s each on 16 vCPUs (AMD EPYC).", "r²SCAN+rVV10 elastic constants in VASP, 5 runs (97 to 103 atoms): 737 to 6,414 s each on 16 vCPUs (AMD EPYC, Intel Xeon).", "HSE06 levels in VASP, 4 runs (97 to 103 atoms): 135 to 244 s each on 16 vCPUs (AMD EPYC).", "r²SCAN optical spectrum in VASP, 4 runs (97 to 103 atoms): 376 to 727 s each on 16 vCPUs (AMD EPYC, Intel Xeon).", "r²SCAN response to a field in VASP, with no result: 79 s on 16 vCPUs (AMD EPYC).", "r²SCAN+rVV10 force constants in VASP, with no result: 205 s on 16 vCPUs (AMD EPYC).", "r²SCAN+rVV10 elastic constants in VASP, with no result: 618 s on 16 vCPUs (AMD EPYC)."]}